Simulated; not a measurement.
{"formula": "C9H10AgNO3", "space_group": "P2_1", "property": "Bader charges", "method": {"name": "r²SCAN+rVV10, with Bader's analysis of the density", "program": "our DFT code", "known_error": "In our tests on over 100 crystals, our DFT code's and VASP's mean charges of an element differed by 0.01 e in the median, and by about 0.3 e at most, in perchlorates, where our DFT code's match a calculation with all the electrons."}, "notes": ["Sites are numbered by element in the order of the structure's list, and are given only where an element's atoms differ by 0.05 e or more.", "A Bader charge is not an oxidation state: in a salt it's usually smaller, and in an alloy it also counts how the atoms share the space.", "Our own script averages the atoms' charges, and gives any maximum of the density on a bond between two like atoms of a non-metal or metalloid to those atoms.", "The remaining notes are on the crystal's structure and ground state.", "r²SCAN+rVV10 puts Cu's and Ag's filled d levels too high, so such a compound's gap is typically 0.6 to 1.1 eV too narrow, and can close."], "values": {"mean_charges_e": {"Ag": 0.57, "C": 0.26, "O": -1.25, "N": -1.11, "H": 0.2}, "charges_of_unlike_sites_e": {"C1": -0.08, "C2": -0.06, "C3": -0.07, "C4": -0.03, "C5": -0.04, "C6": 0.55, "C7": 0.01, "C8": 0.34, "C9": 1.71, "O1": -1.23, "O2": -1.22, "O3": -1.29, "H1": 0.06, "H2": 0.05, "H3": 0.06, "H4": 0.4, "H5": 0.46, "H6": 0.03, "H7": 0.08, "H8": 0.07, "H9": 0.08, "H10": 0.65}, "mean_basin_volumes_Å3": {"Ag": 23.1, "C": 9.1, "O": 16.8, "N": 12.3, "H": 5.2}}, "structure": {"cell": {"a": 7.269, "b": 7.122, "c": 8.883, "beta": 100.73}, "sites": [["Ag", "2a", 0.0484, 0.0006, 0.1224], ["C", "2a", 0.0482, 0.8106, 0.4047], ["C", "2a", 0.0808, 0.4837, 0.2415], ["C", "2a", 0.0921, 0.0711, 0.7686], ["C", "2a", 0.1122, 0.2359, 0.6883], ["C", "2a", 0.2219, 0.7235, 0.4176], ["C", "2a", 0.2392, 0.5596, 0.335], ["C", "2a", 0.3004, 0.3284, 0.7041], ["C", "2a", 0.3576, 0.4417, 0.8531], ["C", "2a", 0.4419, 0.0088, 0.1398], ["O", "2a", 0.3151, 0.8871, 0.0954], ["O", "2a", 0.41, 0.4791, 0.3503], ["O", "2a", 0.4108, 0.1722, 0.1786], ["N", "2a", 0.2272, 0.5984, 0.8589], ["H", "2a", 0.0367, 0.9379, 0.4696], ["H", "2a", 0.0948, 0.3544, 0.1793], ["H", "2a", 0.2146, 0.01, 0.8406], ["H", "2a", 0.2233, 0.6793, 0.7637], ["H", "2a", 0.2772, 0.6843, 0.95], ["H", "2a", 0.303, 0.4231, 0.6077], ["H", "2a", 0.3456, 0.7841, 0.4882], ["H", "2a", 0.3552, 0.3509, 0.952], ["H", "2a", 0.4077, 0.2218, 0.7016], ["H", "2a", 0.4047, 0.3649, 0.2876]], "relaxed_in": "r²SCAN+rVV10", "starting_structure": "a measured one from the Crystallography Open Database"}, "ground_state": {"method": "r²SCAN+rVV10", "program": "our DFT code", "energy_above_hull_meV_per_atom": 184, "magnetic_order": "none"}, "notes_on_the_results": {"notes": ["The basins leave out 3% of the cell, where the density is under 0.001 electrons per bohr³."]}, "run_times": {"this_property": ["Our DFT code, r²SCAN+rVV10 single point with Bader charges (48 atoms, 90 k-points): 30 s on 16 vCPUs (AMD EPYC)."]}}